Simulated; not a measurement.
{"formula": "KLiCd3O4", "space_group": "Cm", "property": "relaxed structure and formation energy", "method": {"name": "r²SCAN", "program": "dft", "known_error": "On oxides and halides in our tests, it missed measured formation enthalpies by 0.07 eV per atom and volumes by 1% on average. Its competing phases and elements may have used any of our builds. Put on one zero, their energies agreed within 0.13 meV per atom in nine of ten, but about one magnetic run in fifty ended in another state."}, "notes": ["A learned potential took the relaxation's first steps, and DFT finished it. No distortion of lower symmetry was looked for, except any that an order of spins or orbitals brings, so the crystal may be unstable against one.", "The hull is built from a list of measured and predicted phases of these elements, in the same method. Most of those were relaxed by a learned potential and then loosely by DFT, which in a few left the potential's cell as it was.", "A label such as Cd1 counts that element's sites, in the structure's order.", "The formation energy is relative to bcc K, bcc Li, hcp Cd and O₂ molecules.", "Our list of phases has no other structure of this formula, so none was compared.", "The gap of an oxide of Zn, Cd, In or tetravalent Sn in r²SCAN is often half the real one."], "structure": {"cell": {"a": 11.818, "b": 3.609, "c": 8.622, "beta": 132.61}, "sites": [["K", "2a", 0, 0, 0], ["Li", "2a", 0.435, 0, 0.6578], ["Cd", "2a", 0.1827, 0, 0.8296], ["Cd", "2a", 0.6909, 0, 0.4817], ["Cd", "2a", 0.8729, 0, 0.2635], ["O", "2a", 0.2741, 0, 0.6807], ["O", "2a", 0.4511, 0, 0.199], ["O", "2a", 0.6442, 0, 0.937], ["O", "2a", 0.9067, 0, 0.5402]], "relaxed_in": "r²SCAN", "before_relaxation": {"source": "a calculated one, made by putting other elements into a structure from the Materials Project or the Crystallography Open Database and relaxing it with the learned potential PET-OMat", "space_group": "Cm", "cell": {"a": 12.005, "b": 3.659, "c": 8.767, "beta": 132.4}, "sites": [["K", "2a", 0, 0, 0], ["Li", "2a", 0.4315, 0, 0.6506], ["Cd", "2a", 0.1769, 0, 0.8198], ["Cd", "2a", 0.6893, 0, 0.4815], ["Cd", "2a", 0.8684, 0, 0.2566], ["O", "2a", 0.2749, 0, 0.6807], ["O", "2a", 0.4516, 0, 0.1994], ["O", "2a", 0.6409, 0, 0.9298], ["O", "2a", 0.9026, 0, 0.533]]}}, "values": {"formation_energy_eV_per_atom": -1.389, "energy_above_hull_meV_per_atom": 1, "cohesive_energy_eV_per_atom": 3.28, "band_gap_eV": 1.14, "gap_is_direct": true, "least_direct_gap_eV": 1.14, "density_g_per_cm3": 5.49, "volume_Å3_per_atom": 15.03, "magnetic_order": "none", "dimensions_of_bonding": 3, "is_polar": true, "nearest_neighbours_Å": {"Li–O": 1.96, "Cd–O": 2.14, "K–O": 2.78}, "neighbours": {"K": "6 O (2 at 2.78, 2 at 2.81 and 2 at 2.83 Å) [distorted KO₆ trigonal prism; 1 more O at 3.32 Å]", "Li": "4 O (1 at 1.96, 2 at 1.98 and 1 at 2.04 Å) [LiO₄ tetrahedron, angles 102 to 131°]", "Cd1": "5 O at 2.17 to 2.55 Å [CdO₅ trigonal bipyramid]", "Cd2 and Cd3": "4 O at 2.14 to 2.26 Å [CdO₄, with angles of 89 to 133°]", "O1 and O3": "1 Li at 1.96 to 2.04 Å, 3 Cd at 2.17 to 2.22 Å and 2 K at 2.78 to 2.83 Å", "O2": "4 Cd (1 at 2.15, 2 at 2.26 and 1 at 2.55 Å) and 2 K at 2.81 Å", "O4": "2 Li at 1.98 Å and 3 Cd (1 at 2.14, 1 at 2.24 and 1 at 2.42 Å)"}, "shortest_distances_of_other_pairs_Å": {"Li–Cd": 2.82, "K–Li": 3.08, "Cd–Cd": 3.3, "K–Cd": 3.33, "K–K": 3.61, "Li–Li": 3.61}, "lowest_mixture_of_other_formulas": [{"formula": "KLiCdO2", "space_group": "C2/m", "share_of_atoms": 0.556, "formation_energy_eV_per_atom": -1.497, "structure_is_from": "Alexandria"}, {"formula": "CdO", "space_group": "Fm-3m", "share_of_atoms": 0.444, "formation_energy_eV_per_atom": -1.257, "structure_is_from": "the Materials Project"}], "energy_above_that_mixture_meV_per_atom": 1}, "notes_on_the_results": {"notes": ["Through its 4 O, Li shares edges with 4 Cd, and corners with 2 Li (Li–O–Li 131°) and 4 Cd. Through its 5 O, Cd1 shares edges with 2 Li and 2 Cd, and corners with 1 Li and 7 Cd (Cd–O–Cd 105 to 170°). Through its 4 O, Cd2 shares edges with 2 Li, and corners with 9 Cd (Cd–O–Cd 100 to 170°). Through its 4 O, Cd3 shares edges with 2 Cd, and corners with 3 Li and 6 Cd (Cd–O–Cd 100 to 115°). That count leaves out K.", "The relaxed crystal is itself among the listed phases, one from our own calculations.", "No moments survive from a start with parallel spins.", "The band gap is direct, at Γ."]}, "run_times": {"relaxation_and_ground_state": ["r²SCAN single point, 2 runs (9 atoms): 13 s (81 k-points, spin-polarised) and 24 s (300 k-points) on 4 vCPUs (AMD EPYC).", "r²SCAN relaxation (9 atoms, 81 k-points, 5 steps): 22 s on 4 vCPUs (Intel Xeon).", "r²SCAN single point with band energies, 2 runs (9 atoms, 81 k-points): 9 s (bands at 5 k-points) and 34 s (bands at 138 k-points) on 4 vCPUs (Intel Xeon).", "Together these used 6.8 vCPU-minutes."]}}